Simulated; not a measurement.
{"formula": "Rb2SbOF5", "space_group": "I4mm", "property": "refractive index and optical absorption", "method": {"name": "r²SCAN by independent particles, moved to HSE06's gap, without excitons, local fields, phonons or spin–orbit coupling", "program": "dft", "known_error": "In our tests on 54 crystals with direct gaps over 1.2 eV, it missed the refractive index measured below the gap by 3% on average, while Abbe numbers were about a quarter too high, and absorption near the edge was often only half the measured."}, "notes": ["If p, d or f levels of Sb form a band edge, spin–orbit coupling mixes them, which can brighten a weak or forbidden transition, though not one that parity forbids, and can shrink the spread between polarisations.", "The remaining notes are on the crystal's structure and ground state.", "The gap of a halide in r²SCAN is typically 25 to 35% too narrow, by our tests."], "values": {"refractive_index_at_long_wavelengths": 1.47, "electronic_permittivity": 2.15, "refractive_index_at_589_nm": 1.48, "refractive_index_at_589_nm_by_polarisation": {"across c": 1.46, "along c": 1.5}, "birefringence_at_long_wavelengths": 0.038, "birefringence_at_589_nm": 0.041, "abbe_number": 66, "onset_of_direct_absorption_at_1_per_μm_eV": 5.22, "onset_above_band_gap_eV": 0.07, "onset_of_direct_absorption_at_10_per_μm_eV": 7.34, "direct_absorption_at_589_nm_per_μm": 0, "efficiency_of_an_ideal_solar_cell_0.5_μm_thick_by_direct_absorption_percent": 0.0}, "structure": {"cell": {"a": 5.994, "c": 9.459}, "sites": [["Rb", "4b", 0, 0.5, 0], ["Sb", "2a", 0, 0, 0.2458], ["O", "2a", 0, 0, 0.0517], ["F", "2a", 0, 0, 0.4529], ["F", "8c", 0.2276, 0.2276, 0.2716]], "relaxed_in": "r²SCAN", "starting_structure": "a guess, made by putting other elements into a known structure and scaling its cell"}, "ground_state": {"method": "r²SCAN", "program": "dft", "energy_above_hull_meV_per_atom": 27, "magnetic_order": "none"}, "notes_on_the_results": {"notes": ["Every transition is moved up by 1.16 eV, which makes the least direct gap 5.15 eV, as in HSE06. That is also its band gap.", "The transition across r²SCAN's least direct gap, at Γ, is weak: its Kane energy 2|p|²/m is 0.52 eV, as a mean over polarisations (0.77 across c and 0.00 along c). That is summed over the 2 transitions within about 0.03 eV of the lowest. The first transition at that point whose mean Kane energy is 1 eV or more lies 1.44 eV higher.", "Some polarisation reaches 1 per μm at 5.18 eV, and at 6.08 eV all of them do, a spread of 0.90 eV. By axis, it is first reached at 5.18 eV across c and 6.08 eV along c.", "Up to 12 eV, the mean ε₂, smoothed by 0.1 eV, has 5 peaks, of which the lowest in energy and the most prominent are 0.29 at 6.1 eV, 1.1 at 7.7 eV, 1.1 at 9.0 eV and 2.2 at 11.6 eV.", "The onsets share the error of HSE06's gap. In our tests on crystals other than halides to which it gave 4 to 6 eV, HSE06 missed 14 measured band gaps by 0.4 eV on average, nearly always too narrow, and 28 edges of absorption by as much, either way."]}, "run_times": {"this_property": ["HSE06 single point with band energies (9 atoms, 32 k-points, bands at 2 k-points): 16 s on 16 vCPUs (Intel Xeon).", "r²SCAN single point with independent-particle optics (9 atoms, 5×5×5 k-mesh, 71 bands, k·p interpolation between the k-points): 34 s on 4 vCPUs (Intel Xeon).", "r²SCAN single point with independent-particle optics (9 atoms, 5×5×5 k-mesh, 1 k-point for the optics, 19 empty bands): 15 s on 4 vCPUs (Intel Xeon).", "Together these used 7.5 vCPU-minutes."]}}